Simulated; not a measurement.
{"formula": "DyPd2Si", "space_group": "Pnma", "property": "plasma frequency and Fermi velocity", "method": {"name": "r²SCAN", "program": "Our DFT code and BoltzTraP2 26.3.1", "known_error": "In our tests on 28 metals, its plasma frequencies missed the measured ones by 13% in the median and were mostly too high, most of all in the magnets Fe and FeSn, at 1.7 and 2.6 times the measured."}, "notes": ["BoltzTraP2 interpolated the bands from 882 irreducible k-points. The sums over the Fermi surface are at 300 K, without spin–orbit coupling. The plasma frequency is Drude's, unscreened. All electrons are taken to have one mean free path λ, which isn't calculated. Correlations that make electrons heavier are left out.", "The remaining notes are on the crystal's structure and ground state.", "Dy is calculated as trivalent, with its 4f electrons held in the core, so their moment and levels are left out. Its PAW file is pslibrary's, regenerated with an added f projector that was set by agreement with VASP."], "values": {"plasma_frequency_eV": 2.43, "rms_fermi_velocity_1e5_m_per_s": 3.44, "resistivity_times_mean_free_path_1e-16_ohm_m2": 30.9, "lowest_plasma_frequency_eV": 1.9, "highest_plasma_frequency_eV": 2.89, "resistivity_times_mean_free_path_along_best_axis_1e-16_ohm_m2": 22.5, "resistivity_times_mean_free_path_along_worst_axis_1e-16_ohm_m2": 49.1}, "structure": {"cell": {"a": 7.306, "b": 6.921, "c": 5.509}, "sites": [["Dy", "4c", 0.0289, 0.25, 0.1434], ["Pd", "8d", 0.1773, 0.0517, 0.5932], ["Si", "4c", 0.3771, 0.25, 0.8563]], "relaxed_in": "r²SCAN", "starting_structure": "a calculated one from the Materials Project"}, "ground_state": {"method": "r²SCAN", "program": "our DFT code", "energy_above_hull_meV_per_atom": 0, "magnetic_order_without_4f_moments": "none"}, "notes_on_the_results": {"notes": ["The plasma frequency is 2.89 eV along b, 2.38 along a and 1.90 along c, with a root mean square of 2.43. On their own k-mesh, these sums have 0.33 states per eV and atom at the Fermi level.", "The resistivity times λ is 22.5 × 10⁻¹⁶ Ω m² along b, 31.1 along a and 49.1 along c, with a harmonic mean of 30.9."]}, "run_times": {"this_property": ["Our DFT code, r²SCAN single point with band energies, 8 runs (16 atoms, 160 k-points): from 18 s (bands at 60 k-points) to 33 s (bands at 320 k-points) on 16 vCPUs (AMD EPYC), summing to 3.8 min.", "BoltzTraP2, band interpolation and Boltzmann transport, 4 runs (16 atoms): from 3 s (5 bands, 60 irreducible k-points) to 7 s (7 bands, 882 irreducible k-points) on 4 vCPUs (AMD EPYC), summing to 16 s.", "Together these used 62 vCPU-minutes."]}}